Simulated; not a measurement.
{"formula": "BaMnSbF", "space_group": "P4/nmm", "property": "orbital make-up of the electronic states", "method": {"name": "r²SCAN+rVV10, with Löwdin's projections of the states", "program": "our DFT code", "known_error": "In our tests on 61 crystals, our DFT code and VASP agreed within 0.05 eV on a centre and 1 point on a share nine times in ten, but another choice of orbitals often changes a share by 10 to 60% of itself, and typically moves a centre by 0.1 eV, or by 0.3 for an early metal's d and 0.7 for a metal's p."}, "notes": ["Our DFT code projects the states on free atoms' orbitals, made orthogonal by Löwdin's method, and our own script averages over energy, so counts and shares are approximate.", "A shell's centre is the mean energy of the middle 80% of its filled states, over all its element's atoms, and its marks are the means around their 10% and 90% points. Its count includes its share of the bonds, so a formally empty shell has one too.", "What a shell has below the lowest energy that is counted, as in the 2s bands of N, O and F, is left out, so its count can be short.", "Energies are from the valence-band top, and states are counted down to −12 eV, or −17 for Ba 5p and Sb 5s. A shell may have gaps between its marks, so its centre is a mean and needn't be a level. Weight in a distant band can pull a mark far out, and the centre too.", "The shares of the highest filled and the lowest empty state are means over any states that are degenerate with them. Those within 0.3 eV can differ, since a flatter band nearby can outweigh that state.", "The rest of the states lies in shells that aren't named, such as most elements' outer s, or in no orbital, as between the atoms. Most metals' empty p shells aren't projected on, so their neighbours' counts and shares take in part of that weight.", "The empty d shell of Ba is projected on for the shares, and not for the counts.", "The d shell of Ba is wide enough to take in part of the neighbours' states, so its weight in the filled states can be too high.", "These states are calculated without spin–orbit coupling, which would split Ba 5p and Sb 5p.", "The remaining notes are on the crystal's structure and ground state.", "Without a U, the gap in r²SCAN+rVV10 of a compound with moments on an open d shell can be several times too narrow.", "With spin–orbit coupling a gap in r²SCAN+rVV10 is usually too narrow, so it needn't be nearer the real one than the gap without.", "r²SCAN+rVV10 can choose the wrong magnetic order, or give one to a crystal that really has none."], "values": {"filled_shells": {"Ba 5p": {"electrons_per_atom": 6.0, "centre_eV": -13.25, "lower_mark_eV": -13.5, "upper_mark_eV": -12.3}, "Mn 3d": {"electrons_per_atom": 5.5, "centre_eV": -3.12, "lower_mark_eV": -3.9, "upper_mark_eV": -1.1}, "Sb 5s": {"electrons_per_atom": 1.7, "centre_eV": -9.06, "lower_mark_eV": -9.7, "upper_mark_eV": -6.2}, "Sb 5p": {"electrons_per_atom": 4.5, "centre_eV": -2.04, "lower_mark_eV": -3.9, "upper_mark_eV": -0.6}, "F 2p": {"electrons_per_atom": 5.7, "centre_eV": -5.79, "lower_mark_eV": -6.0, "upper_mark_eV": -5.5}}, "shares_within_0.3_eV_of_the_valence_band_top_percent": {"Sb 5p": 53, "Mn 3d": 36, "Ba 5d": 6, "F 2p": 1, "the rest": 5}, "shares_within_0.3_eV_of_the_conduction_band_bottom_percent": {"Mn 3d": 66, "Ba 5d": 15, "Sb 5p": 2, "F 2p": 1, "the rest": 16}, "shares_of_the_highest_filled_state_percent": {"Sb 5p": 54, "Mn 3d": 36, "Ba 5d": 5, "F 2p": 1, "the rest": 3}, "shares_of_the_lowest_empty_state_percent": {"Mn 3d": 64, "Ba 5d": 16, "F 2p": 2, "the rest": 18}}, "structure": {"origin_choice": 2, "cell": {"a": 4.46, "c": 9.724}, "sites": [["Ba", "2c", 0.25, 0.25, 0.3535], ["Mn", "2a", 0.75, 0.25, 0], ["Sb", "2c", 0.25, 0.25, 0.8338], ["F", "2b", 0.75, 0.25, 0.5]], "relaxed_in": "r²SCAN+rVV10", "starting_structure": "a calculated one from the Materials Project"}, "ground_state": {"method": "r²SCAN+rVV10", "program": "our DFT code", "energy_above_hull_meV_per_atom": 0, "magnetic_order": "antiferromagnetic"}, "notes_on_the_results": {"notes": ["The highest energy at which Ba 5p holds most of the states is −13.03 eV, and the next band begins 3.00 eV above that."]}, "run_times": {"this_property": ["Our DFT code, r²SCAN+rVV10 single point with density of states, 2 runs (8 atoms, 108 k-points, 1,014-point k-mesh for the density of states, spin-polarised): 49 to 58 s each on 16 vCPUs (AMD EPYC).", "Of these, the runs added for the analysis of the shells used 13 vCPU-minutes.", "Of these, the runs added for the analysis of the band edges used 15 vCPU-minutes."]}}